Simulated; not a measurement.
{"formula": "SrZnO2", "space_group": "I-42d", "property": "band gap", "method": {"name": "HSE06, without phonons or spin–orbit coupling, but for the values that name the coupling", "program": "dft", "known_error": "In our tests on 31 oxides and halides of Zn, Cd, Ga, In, Ge, Sn or Sb, HSE06's gap was nearly always narrower than the measured one, by 0.55 eV on average."}, "structure": {"cell": {"a": 5.712, "c": 6.971}, "sites": [["Sr", "4a", 0, 0, 0], ["Zn", "4b", 0, 0, 0.5], ["O", "8d", 0.3141, 0.25, 0.125]], "relaxed_in": "r²SCAN", "starting_structure": "a calculated one from the Alexandria database"}, "values": {"band_gap_eV": 3.57, "gap_type": "direct", "valence_top_at": "Γ", "conduction_bottom_at": "Γ", "least_direct_gap_eV": 3.57, "band_gap_with_spin_orbit_eV": 3.57}, "measured": ["Measured on SrZnO2 (Pnma): band gap 3.95 eV (nanostructure, optical absorption edge)."], "ground_state": {"method": "r²SCAN", "program": "dft", "energy_above_hull_meV_per_atom": 97, "band_gap_eV": 2.52, "magnetic_order": "none"}, "notes_on_the_results": {"notes": ["Spin–orbit coupling doesn't change the gap in r²SCAN on this structure, and so is taken not to change HSE06's.", "The remaining notes are on the crystal's structure and ground state.", "The crystal lies 97 meV per atom above another structure of this formula, a measured one (COD 1540012) in space group Pnma."]}, "run_times": {"this_property": ["HSE06 single point (8 atoms, 5×5×5 k-mesh): 13 s on 16 vCPUs (AMD EPYC).", "r²SCAN+SOC single point with band energies (8 atoms, 72 k-points, with a search for the band edges over many further k-points): 12 s on 16 vCPUs (AMD EPYC).", "Together these used 6.7 vCPU-minutes.", "Of these, the runs added for a study of the band edges with spin–orbit coupling (methods run: r²SCAN+SOC) used 3.2 vCPU-minutes.", "A calculation may also rest on runs that weren't added for it."]}}